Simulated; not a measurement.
{"formula": "ZnWO4", "space_group": "P2/c", "property": "the electronic and static permittivities, Born charges and optical vibrations at Γ", "method": {"name": "a repeat of the dielectric response, starting from the crystal as relaxed in r²SCAN", "program": "VASP 6.6.1", "run_in": "r²SCAN", "the_first_calculation_was_run_in": "r²SCAN", "as_run": ["VASP calculated the response to a field from finite fields, and the vibrations at Γ from displacements in r²SCAN, for the crystal as our DFT code relaxed it."], "by_quantity": ["birefringence: r²SCAN, of the electrons alone, at long wavelengths; in size", "refractive index: r²SCAN, of the electrons alone, at long wavelengths"], "the_first_calculation_in_general": "Perturbation theory gives the electronic permittivity and, except in most magnets, the Born charges. Where it can't take the ground state's functional, another stands in. Harmonic vibrations give the ions' part. Against measurements, r²SCAN's electronic permittivity was typically 5% off (HSE06's 2%), at worst 31% high or 66% low, and the top frequency 3%. Across 120 crystals, r²SCAN's static permittivity was typically 4% off below 20, and 21% above. Our DFT code gives the electrons' response and force constants. A repeat uses VASP. Our own scripts take slopes where runs give only forces or Berry phases, impose symmetry and sum rules, find the modes, and apply Gonze and Lee's formulas.", "caveats": ["VASP's response to a field is on a fixed k-mesh, and unlike our DFT code's has no test of its own error."]}, "notes": ["VASP calculated the response to a field from finite fields, and the vibrations at Γ from displacements in r²SCAN, for the crystal as our DFT code relaxed it.", "VASP's response to a field is on a fixed k-mesh, and unlike our DFT code's has no test of its own error. We set its finite fields up to 2.5 times as strong as those from which VASP warns of tunnelling."], "values": {"electronic_permittivity": 4.85, "static_permittivity": 17.2, "refractive_index": 2.203, "birefringence": 0.158, "lowest_optical_vibration_at_Γ_in_cm⁻¹": 89, "highest_vibration_at_Γ_without_the_longitudinal_shift_in_cm⁻¹": 911, "highest_vibration_at_Γ_with_the_longitudinal_shift_in_cm⁻¹": 911}, "structure": {"cell": {"a": 4.675, "b": 5.725, "c": 4.912, "beta": 90.57}, "sites": [["Zn", "2e", 0, 0.1797, 0.25], ["W", "2f", 0.5, 0.683, 0.25], ["O", "4g", 0.2438, 0.124, 0.5969], ["O", "4g", 0.2832, 0.394, 0.0635]], "relaxed_in": "r²SCAN", "starting_structure": "a measured one from the Crystallography Open Database"}, "notes_on_the_results": {"notes": ["Electronic permittivity ε∞, with the ions held: 4.59 along b, and from 4.68 to 5.29 in the plane of a and c, with a mean of 4.85. Well below the gap and above the vibrations, the mean gives a refractive index of 2.203, and the birefringence is 0.158.", "Born charges in e, as means over directions: Zn +2.86 (principal values +2.61, +2.62 and +3.35), W +6.14 (principal values +5.09, +5.80 and +7.53), O1 −2.16 (principal values −4.08, −1.38 and −1.01), O2 −2.34 (principal values −3.83, −2.20 and −1.00).", "Static permittivity, with the ions free and the cell held: 13.9 along b, and from 16.6 to 21.1 in the plane of a and c, with a mean of 17.2. Of the 12.4 that the ions add to the mean, 2.91 comes from the vibration at 241 cm⁻¹ (kinetic energy 84% O and 15% W), 1.83 from that at 143 cm⁻¹ (50% Zn, 38% O and 12% W) and 1.40 from that at 158 cm⁻¹ (79% Zn and 16% W). The polar vibrations' mean frequency, weighted by what each adds and taken over inverse squares, is 214 cm⁻¹.", "Optical vibrations at Γ, without the longitudinal shift, run from 89 to 911 cm⁻¹, and number 33. The lowest one's kinetic energy is 77% W and 16% Zn, and the highest one's 97% O. With the field that a long polar wave brings, the polar vibrations reach 907 cm⁻¹ at most, so the highest frequency is still the 911 of one that isn't polar."]}, "run_times": {"this_calculation": ["VASP, r²SCAN finite-field permittivity and Born charges with their ground state (12 atoms, 100 k-points): 47 min on 16 vCPUs (AMD EPYC).", "VASP, r²SCAN forces in one displaced cell for Γ phonons, 20 runs (12 atoms, 72 k-points): 67 s to 2.0 min each on 16 vCPUs, summing to 32 min.", "Together these used 21 vCPU-hours."]}}